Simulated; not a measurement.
{"formula": "Ce2NCl3", "space_group": "Ibam", "property": "refractive index and optical absorption", "method": {"name": "r²SCAN+U by independent particles, moved to HSE06's gap, without excitons, local fields, phonons or spin–orbit coupling", "program": "dft", "known_error": "We have no test on magnets, and in our tests on 54 other crystals with direct gaps over 1.2 eV, it missed the refractive index measured below the gap by 3% on average."}, "notes": ["In a magnet one shift for all transitions is crude, and those within an ion's own shell, which colour many such crystals, are missing. r²SCAN+U misplaces the f levels of Ce, so the transitions from or to them are unreliable.", "Spin–orbit coupling, which is left out, splits a partly filled f shell, and may change the gap and this spectrum markedly.", "The onsets share the error of HSE06's gap. We have no test on such magnets, and in our tests on 44 magnetic insulators of 3d metals HSE06 missed the measured gap by 0.7 eV on average.", "Coordinates of k are in the reciprocal axes of the conventional cell.", "The remaining notes are on the crystal's structure and ground state.", "In our tests on UO₂, CeO₂ and CeF₃, the gap in r²SCAN+U was about 1 to 3 eV too narrow (against the measured gaps in Chen and Kaltsoyannis, J. Phys. Chem. C 126, 11426, 2022; Lukens et al., Chemical Science, 2023; and Itoh et al., Journal of Luminescence, 2009).", "r²SCAN+U can choose the wrong magnetic order, or give one to a crystal that really has none."], "caution": "The crystal's structure or ground state is in some doubt; see the notes after the results.", "structure": {"cell": {"a": 6.892, "b": 13.721, "c": 6.112}, "sites": [["Ce", "8j", 0.1756, 0.0935, 0], ["N", "4a", 0, 0, 0.25], ["Cl", "4b", 0.5, 0, 0.25], ["Cl", "8j", 0.1851, 0.8021, 0]], "relaxed_in": "r²SCAN+U (U = 1 eV on Ce)", "starting_structure": "a measured one from the Crystallography Open Database"}, "values": {"refractive_index_at_long_wavelengths": 1.95, "electronic_permittivity": 3.82, "refractive_index_at_589_nm": 1.99, "refractive_index_at_589_nm_by_polarisation": {"along a": 1.98, "along b": 1.98, "along c": 2.02}, "birefringence_at_long_wavelengths": 0.034, "birefringence_at_589_nm": 0.038, "abbe_number": 34, "onset_of_direct_absorption_at_1_per_μm_eV": 3.84, "onset_above_band_gap_eV": 0.0, "onset_of_direct_absorption_at_10_per_μm_eV": 5.57, "direct_absorption_at_589_nm_per_μm": 0, "efficiency_of_an_ideal_solar_cell_0.5_μm_thick_by_direct_absorption_percent": 0.1}, "ground_state": {"method": "r²SCAN+U", "program": "dft", "energy_above_hull_meV_per_atom": 0, "magnetic_order": "antiferromagnetic", "kind_of_order_is_decided_in_this_method": false}, "notes_on_the_results": {"notes": ["Every transition is moved up by 1.87 eV, which makes the least direct gap 3.84 eV, as in HSE06. That is also its band gap.", "The transition across r²SCAN+U's least direct gap, at the zone-boundary point k = (0, 1, 0), is forbidden or nearly so: its Kane energy 2|p|²/m is under 0.01 eV. No transition at that point up to 3.0 eV higher has a mean Kane energy of 1 eV.", "Up to 11 eV, the mean ε₂, smoothed, has peaks of 0.36 at 4.6 eV, 3.6 at 6.6 eV and 6.3 at 9.6 eV.", "The remaining notes are on the crystal's structure and ground state.", "The magnetic order is undecided, since the lowest states are too close to rank with confidence.", "The gap depends on the order: in r²SCAN+U and on the same k-points, another state, with a net moment of 1.0 μB per formula unit, has a gap that is 0.13 eV narrower."]}, "run_times": {"this_property": ["HSE06 single point with band energies (12 atoms, 32 k-points, bands at 4 k-points, spin-polarised): 7.2 min on 16 vCPUs (AMD EPYC).", "r²SCAN+U single point with independent-particle optics, 2 runs (12 atoms, 128 k-points, spin-polarised): 2.6 min (1 k-point for the optics, 69 empty bands) and 18 min (102 empty bands) on 4 vCPUs (AMD EPYC).", "Together these used 3.3 vCPU-hours."]}}